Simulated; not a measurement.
{"formula": "As2Se3", "space_group": "P2_1/c", "property": "point defect", "of": {"defect": "Se on As's site", "site": ["As", "4e", 0.374, 0.1972, 0.7646]}, "method": {"name": "HSE06 supercell at one k-point, with the atoms relaxed from where r²SCAN+rVV10 left them after a search in PBEsol, and corrected for its size, with r²SCAN+rVV10's changes of energy in a larger supercell of 120 atoms", "program": "VASP 6.6.1, with our DFT code for the band gap and the permittivities, and pydefect 0.10.1 for the correction", "known_error": "This sort of defect wasn't checked systematically, but donors' levels deeper than 0.1 eV were 0.3 eV from measured ones on average, and anion vacancies' 0.5 eV; those tests had no larger supercell and no relaxation in the hybrid."}, "notes": ["Only the nearest neighbours are listed, so longer bonds may be left out. An element's sites are numbered in the order in which the structure lists them.", "The remaining notes are on the crystal's structure and ground state.", "The gap in r²SCAN+rVV10 is typically 20 to 30% too narrow, by our tests."], "caution": "Some of these results are doubtful; see the notes after them.", "structure": {"cell": {"a": 4.327, "b": 10.001, "c": 12.799, "beta": 109.23}, "sites": [["As", "4e", 0.1074, 0.1756, 0.4892], ["As", "4e", 0.374, 0.1972, 0.7646], ["Se", "4e", 0.1291, 0.6195, 0.5972], ["Se", "4e", 0.3164, 0.0914, 0.3468], ["Se", "4e", 0.4409, 0.7022, 0.3782]], "relaxed_in": "r²SCAN+rVV10", "starting_structure": "a measured one from the Crystallography Open Database"}, "values": {"host_band_gap_eV": 2.07, "stable_charges": [1, 0, -1], "transition_levels": [{"charges": "+1/0", "above_valence_band_eV": 0.93, "below_conduction_band_eV": 1.14}, {"charges": "0/-1", "above_valence_band_eV": 1.01, "below_conduction_band_eV": 1.06}], "capture_of_a_carrier": {"charge_before": 0, "captures": "electron", "zero_phonon_line_eV": 1.06, "relaxation_energy_eV": 0.55, "mean_phonon_energy_meV": 20, "huang_rhys_factor": 28.0, "classical_barrier_to_nonradiative_capture_eV": 0.12, "emission_peak_if_radiative_eV": 0.52, "emission_width_at_300_K_eV": 0.4}}, "ground_state": {"method": "r²SCAN+rVV10", "program": "our DFT code", "energy_above_hull_meV_per_atom": 0, "magnetic_order": "none"}, "notes_on_the_results": {"notes": ["Charges from +1 to −1 were calculated, in a supercell of 60 atoms whose images lie 10.0 Å apart. There, at one mean-value k-point, away from Γ, VASP relaxed 19 defect structures with PBEsol, and then, with r²SCAN+rVV10, the best at each charge that the defect held. A relaxation stops, often at its first step in the second functional, once it is predicted to gain under 4 meV more in the first or 8 meV in the second, and that gain is counted. One that runs out of steps may have up to 50 meV left. The size correction (after Kumagai and Oba) uses a static permittivity of 7.4 to 14.9 by axis. Each of two sites of As had its own search through the charges. The numbers here are for the site As2, on which the defect costs least in r²SCAN+rVV10, to within 0.05 eV, at a charge of 0.", "VASP then relaxed the perfect cell and four of the defect's structures in HSE06, on the same lattice but without dispersion forces. The perfect cell's atoms moved by up to 0.04 Å, which gained 0.13 eV, and the defect's structures were given the same moves beforehand. The valence-band top is the perfect cell's highest level, moved by r²SCAN's step from its k-point to the true top. The gap of 2.07 eV is HSE06's by our DFT code on r²SCAN's structure, plus the 0.07 eV by which relaxing widened it at the cell's k-point.", "With r²SCAN+rVV10, VASP also relaxed the states that are stable or nearly so in a larger supercell, of 120 atoms whose images lie 15.7 Å apart, and corrected them likewise. That changed their energies by +0.01 eV at +1, −0.03 eV at 0 and −0.08 eV at −1. HSE06 wasn't run in that cell, and its energies at those charges are given the same changes.", "As the Fermi level rises through the gap, the defect's charge goes from +1 to 0, then −1. (+1/0) lies 0.93 eV above the valence-band top and 1.14 eV below the conduction-band bottom. (0/−1) lies 1.01 eV above the valence-band top and 1.06 eV below the conduction-band bottom.", "Counting from the valence-band top, the study from r²SCAN+rVV10's energies, in HSE06's gap of 2.00 eV on r²SCAN's structure, has (+1/0) at 0.82 eV; (0/−1) at 0.94 eV.", "At a charge of +1, it has 3 Se at 2.34 to 2.58 Å, where As had 3 Se at 2.39 to 2.42 Å, and lies 0.3 Å off the site. At a charge of 0, with one unpaired electron and 79% of the atoms' spin on two Se, it has 3 Se at 2.33 to 2.84 Å, where As had 3 Se at 2.39 to 2.42 Å. At a charge of −1, it has 2 Se at 2.32 to 2.40 Å, where As had 3 Se at 2.39 to 2.42 Å (of which 1 Se is now 3.23 Å away), and lies 0.3 Å off the site, and one Se atom has moved 0.7 Å away from the defect's site.", "The defect's own relaxation in HSE06 gained 0.02 eV at +1, 0.02 eV at 0 and 0.01 eV at −1.", "At a charge of 0 the defect can capture an electron from the conduction-band bottom, which frees 1.06 eV. The atoms then move, by 5.7 amu^½ Å in mass-weighted distance, and give 0.55 eV to phonons, so the emission peaks at 0.52 eV. Of that relaxation, 0.06 eV is the correction for the cell's size, mostly for the ions' polarisation beyond it. The motion and its forces are only those within the cell. By the forces that set off that motion, the phonons' mean energy is 20 meV, and so the Huang–Rhys factor is 28. That makes the band 0.24 eV wide at half its height in the cold, and 0.40 eV at 300 K. The two states' parabolas cross 0.12 eV up, which is the classical barrier to capture without light. Any error in HSE06's gap passes into these energies. Stiff modes rule the phonons' mean energy, so the Huang–Rhys factor is a lower bound. In our one test, HSE06 put the emission of C in GaN 0.6 eV too low.", "The levels on the other site are only for information, and are from r²SCAN+rVV10's energies in the first supercell, counted from HSE06's valence-band top. On As1 it costs 0.07 eV more in mid-gap, and has (+1/0) at 0.92 eV; (0/−1) at 0.95 eV.", "The charge 0 is stable by only 0.04 eV, which is within this method's error, so it may not be stable at all."]}, "run_times": {"this_property": ["Our DFT code, r²SCAN single point (20 atoms, 20 k-points): 11 s on 4 vCPUs (AMD EPYC).", "Our DFT code, r²SCAN single point (20 atoms, 84 k-points): 28 s on 16 vCPUs (Intel Xeon).", "Our DFT code, r²SCAN single point with band energies, 4 runs (20 atoms): from 7 s (48 k-points, bands at 4 k-points) to 19 s (20 k-points, bands at 61 k-points) on 16 vCPUs, summing to 57 s.", "Our DFT code, HSE06 single point with band energies (20 atoms, 24 k-points, bands at 6 k-points): 3.5 min on 32 vCPUs (AMD EPYC).", "Our DFT code, r²SCAN DFPT Γ-point phonons, permittivity and Born charges with their ground state (20 atoms, 45 k-points, 140-point k-mesh for the density and further k-points of its own for the field's response): 4.2 min on 16 vCPUs (AMD EPYC).", "pydefect, finite-size charge corrections, 37 runs: 2 to 5 s each on 4 vCPUs, summing to 92 s.", "Its runs, timed or not, include those on the perfect crystal, and the semilocal search for the defect's structures."]}}